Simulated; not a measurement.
{"formula": "C4H10CuIN2", "space_group": "C2/m", "property": "Bader charges", "method": {"name": "r²SCAN+rVV10, with Bader's analysis of the density", "program": "our DFT code", "known_error": "In our tests on over 100 crystals, our DFT code's and VASP's mean charges of an element differed by 0.01 e in the median, and by about 0.3 e at most, in perchlorates, where our DFT code's match a calculation with all the electrons."}, "notes": ["Sites are numbered by element in the order of the structure's list, and are given only where an element's atoms differ by 0.05 e or more.", "A Bader charge is not an oxidation state: in a salt it's usually smaller, and in an alloy it also counts how the atoms share the space.", "Our own script averages the atoms' charges, and gives any maximum of the density on a bond between two like atoms of a non-metal or metalloid to those atoms.", "The values leave out spin–orbit coupling.", "The remaining notes are on the crystal's structure and ground state.", "r²SCAN binds monovalent Cu in halides too weakly against divalent Cu and the metal, by 0.3 to 0.5 eV for each Cu atom in our tests against measurement. So it makes the real CuCl, CuBr and CuI unstable, and halides with less Cu too stable.", "r²SCAN+rVV10 puts Cu's and Ag's filled d levels too high, so such a compound's gap is typically 0.6 to 1.1 eV too narrow, and can close."], "values": {"mean_charges_e": {"N": -1.09, "H": 0.1, "Cu": 0.48, "C": 0.32, "I": -0.55}, "charges_of_unlike_sites_e": {"H1": 0.02, "H2": 0.03, "H3": 0.03, "H4": 0.02, "H5": 0.38}, "mean_basin_volumes_Å3": {"N": 10.5, "H": 6.0, "Cu": 14.2, "C": 7.5, "I": 48.4}}, "structure": {"cell": {"a": 9.964, "b": 12.079, "c": 6.693, "beta": 120.22}, "sites": [["N", "8j", 0.1731, 0.1405, 0.4323], ["H", "8j", 0.028, 0.2346, 0.7681], ["H", "8j", 0.1003, 0.419, 0.3502], ["H", "8j", 0.1208, 0.25, 0.1645], ["H", "8j", 0.1302, 0.3448, 0.5964], ["H", "8j", 0.1481, 0.1277, 0.5612], ["Cu", "4i", 0.0873, 0, 0.2197], ["C", "8j", 0.0977, 0.2432, 0.3075], ["C", "8j", 0.157, 0.3465, 0.4568], ["I", "4i", 0.2163, 0, 0.9607]], "relaxed_in": "r²SCAN+rVV10", "starting_structure": "a measured one from the Crystallography Open Database"}, "ground_state": {"method": "r²SCAN+rVV10", "program": "our DFT code", "energy_above_hull_meV_per_atom": 132, "magnetic_order": "none"}, "notes_on_the_results": {"notes": ["The remaining notes are on the crystal's structure and ground state.", "Its volume ends 6% smaller than in the measured structure from which it began. The calculation leaves out thermal and zero-point expansion."]}, "run_times": {"this_property": ["Our DFT code, r²SCAN+rVV10 single point with Bader charges (36 atoms, 120 k-points): 19 s on 16 vCPUs (AMD EPYC)."]}}